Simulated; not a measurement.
{"formula": "Sr2SnGeSe5", "space_group": "Cmc2_1", "property": "relaxed structure and formation energy", "method": {"name": "r²SCAN+rVV10", "program": "dft"}, "notes": ["The values with spin–orbit coupling rest on a further run, with no atom moved. All the others leave it out.", "The hull is built from a list of measured and predicted phases of these elements, in the same method. Most of those were relaxed by a learned potential and then loosely by DFT, which in a few left the potential's cell as it was.", "The states at the Fermi level are averaged over about 0.1 eV.", "A label such as Sr1 counts that element's sites, in the structure's order.", "Our list of phases has no other structure of this formula, so none was compared."], "values": {"formation_energy_eV_per_atom": -1.258, "energy_above_hull_meV_per_atom": 25, "cohesive_energy_eV_per_atom": 4.03, "band_gap_eV": 0.0, "states_at_fermi_level_per_eV_per_atom": 0.17, "unenhanced_sommerfeld_coefficient_mJ_per_K2_per_mol_of_atoms": 0.39, "density_g_per_cm3": 5.15, "volume_Å3_per_atom": 27.26, "magnetic_order": "none", "formation_energy_with_spin_orbit_eV_per_atom": -1.255, "band_gap_with_spin_orbit_eV": 0.0, "states_at_fermi_level_with_spin_orbit_per_eV_per_atom": 0.17, "dimensions_of_bonding": 3, "is_polar": true, "nearest_neighbours_Å": {"Ge–Se": 2.36, "Sn–Se": 2.69, "Sr–Se": 3.09}, "neighbours": {"Sr1": "8 Se at 3.09 to 3.40 Å", "Sr2": "8 Se (6 at 3.11 to 3.20 and 2 at 3.60 to 3.68 Å)", "Sn": "6 Se at 2.69 to 3.35 Å [SnSe₆ octahedron, uneven bonds, angles 77 to 95°]", "Ge": "4 Se (1 at 2.36, 1 at 2.37 and 2 at 2.48 Å) [GeSe₄ tetrahedron, angles 100 to 115°]", "Se1": "2 Ge at 2.48 Å (115° apart), 1 Sn at 3.35 Å and 2 Sr at 3.40 and 3.60 Å", "Se2": "2 Sn at 2.84 Å (95° apart) and 3 Sr (1 at 3.16 and 2 at 3.20 Å)", "Se3": "1 Ge at 2.37 Å, 2 Sn at 3.10 Å and 3 Sr (2 at 3.29 and 1 at 3.68 Å)", "Se4": "1 Sn at 2.69 Å and 4 Sr (2 at 3.09 and 2 at 3.11 Å)", "Se5": "1 Ge at 2.36 Å and 4 Sr (2 at 3.17 and 2 at 3.25 Å)"}, "shortest_distances_of_other_pairs_Å": {"Sn–Ge": 3.77, "Sr–Ge": 3.86}, "lowest_mixture_of_other_formulas": [{"formula": "Sr2Ge2Se5", "space_group": "P2_1/c", "share_of_atoms": 0.5, "formation_energy_eV_per_atom": -1.252, "structure_is_from": "the Materials Project"}, {"formula": "SrSe", "space_group": "Fm-3m", "share_of_atoms": 0.222, "formation_energy_eV_per_atom": -2.388, "structure_is_from": "the Materials Project"}, {"formula": "SnSe2", "space_group": "P-3m1", "share_of_atoms": 0.167, "formation_energy_eV_per_atom": -0.443, "structure_is_from": "the Materials Project"}, {"formula": "SnSe", "space_group": "Pnma", "share_of_atoms": 0.111, "formation_energy_eV_per_atom": -0.478, "structure_is_from": "the Materials Project"}], "energy_above_that_mixture_meV_per_atom": 25}, "structure": {"cell": {"a": 4.184, "b": 18.46, "c": 12.707}, "sites": [["Sr", "4a", 0, 0.1191, 0], ["Sr", "4a", 0, 0.124, 0.3503], ["Sn", "4a", 0, 0.2054, 0.6446], ["Ge", "4a", 0, 0.4442, 0.2617], ["Se", "4a", 0, 0.0248, 0.6672], ["Se", "4a", 0, 0.29, 0.9937], ["Se", "4a", 0, 0.3222, 0.3199], ["Se", "4a", 0, 0.3498, 0.6735], ["Se", "4a", 0, 0.4946, 0.9244]], "relaxed_in": "r²SCAN+rVV10", "before_relaxation": {"source": "a calculated one from the Alexandria database", "space_group": "Cmc2_1", "cell": {"a": 4.218, "b": 18.793, "c": 12.907}, "sites": [["Sr", "4a", 0, 0.1208, 0], ["Sr", "4a", 0, 0.1226, 0.3485], ["Sn", "4a", 0, 0.2051, 0.6433], ["Ge", "4a", 0, 0.4438, 0.2622], ["Se", "4a", 0, 0.0246, 0.6666], ["Se", "4a", 0, 0.2901, 0.9911], ["Se", "4a", 0, 0.3223, 0.319], ["Se", "4a", 0, 0.3495, 0.6726], ["Se", "4a", 0, 0.4952, 0.924]]}}, "notes_on_the_results": {"notes": ["DFT reaches this structure both by itself and after a learned potential has taken the relaxation's first steps. No distortion of lower symmetry was looked for, except any that an order of spins or orbitals brings, so the crystal may be unstable against one.", "Through its 8 Se, Sr1 shares faces with 3 Sr, edges with 3 Sr, 3 Sn and 2 Ge, and corners with 4 Sr, 3 Sn and 2 Ge. Through its 8 Se, Sr2 shares faces with 3 Sr, edges with 3 Sr, 3 Sn and 2 Ge, and corners with 4 Sr, 3 Sn and 1 Ge. Through its 6 Se, Sn shares edges with 6 Sr, 2 Sn and 2 Ge, and corners with 6 Sr. Through its 4 Se, Ge shares edges with 4 Sr and 2 Sn, and corners with 3 Sr and 2 Ge (Ge–Se–Ge 115°).", "The formation energy is relative to fcc Sr (ferromagnetic in r²SCAN+rVV10, unlike the real metal; the moments lower that metal by about 8 meV per Sr atom), grey Sn, diamond Ge and trigonal Se.", "No moments survive from a start with parallel spins.", "Its electrons could fill whole bands, but these overlap the next by at least 0.75 eV."], "on_the_method": {"known_error": "On compounds with a large volume per atom in our tests, it missed measured formation enthalpies by 0.06 eV per atom and volumes by 1.7% on average. Its competing phases and elements may have used any of our builds. Put on one zero, their energies agreed within 0.13 meV per atom in nine of ten, but about one magnetic run in fifty ended in another state."}}, "run_times": {"relaxation_and_ground_state": ["The learned potential PET-MAD, first guess at the structure, which DFT may not use (18 atoms): 12 s on 4 vCPUs (Intel Xeon).", "r²SCAN+rVV10 single point, 2 runs (18 atoms, 20 k-points, spin-polarised): 45 to 48 s each on 4 vCPUs (AMD EPYC).", "r²SCAN+rVV10 single point, 3 runs (18 atoms): from 12 s (80 k-points, light settings) to 31 s (180 k-points) on 16 vCPUs (AMD EPYC), summing to 67 s.", "r²SCAN+rVV10 relaxation, 2 runs (18 atoms): 23 s (40 k-points, 7 steps) and 58 s (80 k-points, 9 steps) on 16 vCPUs (AMD EPYC).", "r²SCAN+rVV10 single point with band energies (18 atoms, 120 k-points, bands at 118 k-points): 52 s on 16 vCPUs (AMD EPYC).", "r²SCAN+rVV10 single point with density of states (18 atoms, 81 k-points, 648-point k-mesh for the density of states): 41 s on 16 vCPUs (AMD EPYC).", "r²SCAN+rVV10+SOC single point with density of states (18 atoms, 81 k-points, 648-point k-mesh for the density of states): 2.7 min on 16 vCPUs (AMD EPYC).", "Together these used 1.9 vCPU-hours."]}}